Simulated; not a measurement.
{"formula": "CaLa2Se4", "space_group": "Cmcm", "property": "band gap", "method": {"name": "HSE06, without phonons or spin–orbit coupling, but for the values that name the coupling", "program": "dft", "known_error": "In our tests on 150 semiconductors to which it gave 1 to 4 eV, HSE06 missed the measured gap by 0.3 eV on average, and was up to about 1 eV too narrow in ionic ones."}, "notes": ["Coordinates of k are in the reciprocal axes of the conventional cell."], "caution": "The crystal's structure or ground state is in some doubt; see the notes after the results.", "structure": {"cell": {"a": 4.211, "b": 14.071, "c": 14.222}, "sites": [["Ca", "4c", 0, 0.1158, 0.25], ["La", "8f", 0, 0.3663, 0.0742], ["Se", "4a", 0, 0, 0], ["Se", "4c", 0, 0.4736, 0.25], ["Se", "8f", 0, 0.2759, 0.6218]], "relaxed_in": "r²SCAN+rVV10", "starting_structure": "a calculated one from the Alexandria database"}, "values": {"band_gap_eV": 1.92, "gap_type": "indirect", "valence_top_at": "Γ", "conduction_bottom_at": "zone-boundary point k = (0, 1, 0)", "least_direct_gap_eV": 2.05, "least_direct_gap_at": "zone-boundary point k = (0, 1, 0)", "band_gap_with_spin_orbit_eV": 1.87}, "ground_state": {"method": "r²SCAN+rVV10", "program": "dft", "energy_above_hull_meV_per_atom": 113, "band_gap_eV": 1.57, "magnetic_order": "none"}, "notes_on_the_results": {"notes": ["The gap with spin–orbit coupling is HSE06's, less the 0.05 eV that the coupling takes from the gap in r²SCAN on this structure.", "The remaining notes are on the crystal's structure and ground state.", "Another structure of this formula, one built by analogy with a form of SrLa₂Se₄, in space group I-42d, lies 108 meV per atom below the crystal."]}, "run_times": {"this_property": ["HSE06 single point with band energies (14 atoms, 24 k-points, bands at 3 k-points): 39 s on 16 vCPUs (Intel Xeon).", "r²SCAN single point, 2 runs (14 atoms): 9 s (24 k-points) and 31 s (96 k-points) on 4 vCPUs (Intel Xeon).", "r²SCAN single point with band energies (14 atoms, 24 k-points, bands at 60 k-points): 19 s on 16 vCPUs (Intel Xeon).", "r²SCAN single point with band energies (14 atoms, 24 k-points, bands at 11 k-points): 22 s on 4 vCPUs (Intel Xeon).", "r²SCAN+SOC single point with band energies (14 atoms, 24 k-points, with a search for the band edges over many further k-points): 47 s on 16 vCPUs (Intel Xeon).", "Together these used 32 vCPU-minutes.", "Of these, the runs added for a study of the band edges with spin–orbit coupling (methods run: r²SCAN, r²SCAN+SOC) used 22 vCPU-minutes.", "A calculation may also rest on runs that weren't added for it."]}}